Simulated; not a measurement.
{"formula": "Rb2Ca2BiP", "space_group": "P4mm", "property": "orbital make-up of the electronic states", "method": {"name": "r²SCAN+rVV10, with Löwdin's projections of the states", "program": "our DFT code", "known_error": "In our tests on 61 crystals, our DFT code and VASP agreed within 0.05 eV on a centre and 1 point on a share nine times in ten, but another choice of orbitals often changes a share by 10 to 60% of itself, and typically moves a centre by 0.1 eV, or by 0.3 for an early metal's d and 0.7 for a metal's p."}, "notes": ["Our DFT code projects the states on free atoms' orbitals, made orthogonal by Löwdin's method, and our own script averages over energy, so counts and shares are approximate.", "A shell's centre is the mean energy of the middle 80% of its filled states, over all its element's atoms, and its marks are the means around their 10% and 90% points. Its count includes its share of the bonds, so a formally empty shell has one too.", "Energies are from the valence-band top, and states are counted down to −17 eV. A shell may have gaps between its marks, so its centre is a mean and needn't be a level. Weight in a distant band can pull a mark far out, and the centre too.", "The shares of the highest filled and the lowest empty state are means over any states that are degenerate with them. Those within 0.3 eV can differ, since a flatter band nearby can outweigh that state.", "The empty d shell of Ca is projected on for the shares, and not for the counts.", "The d shell of Ca is wide enough to take in part of the neighbours' states, so its weight in the filled states can be too high.", "These states are calculated without spin–orbit coupling, which would split Bi 6p and Rb 4p.", "The remaining notes are on the crystal's structure and ground state.", "Without spin–orbit coupling, the gap in r²SCAN+rVV10 of a compound of Pb, Bi or Po can be far wider than the real one, as it is in PbTe and Bi₂Te₃.", "With spin–orbit coupling a gap in r²SCAN+rVV10 is usually too narrow, so it needn't be nearer the real one than the gap without."], "caution": "Some of these results are doubtful; see the notes after them.", "values": {"filled_shells": {"Rb 4p": {"electrons_per_atom": 6.0, "centre_eV": -11.81, "lower_mark_eV": -12.1, "upper_mark_eV": -11.5}, "Bi 6s": {"electrons_per_atom": 1.8, "centre_eV": -9.16, "lower_mark_eV": -9.3, "upper_mark_eV": -9.0}, "Bi 6p": {"electrons_per_atom": 4.9, "centre_eV": -0.53, "lower_mark_eV": -1.5, "upper_mark_eV": -0.1}, "P 3p": {"electrons_per_atom": 4.9, "centre_eV": -0.81, "lower_mark_eV": -1.6, "upper_mark_eV": -0.3}}, "shares_within_0.3_eV_of_the_valence_band_top_percent": {"Bi 6p": 64, "P 3p": 16, "Ca 3d": 15, "the rest": 5}, "shares_within_0.3_eV_of_the_conduction_band_bottom_percent": {"Bi 6s": 12, "P 3p": 4, "Ca 3d": 4, "Bi 6p": 3, "the rest": 76}, "shares_of_the_highest_filled_state_percent": {"Bi 6p": 78, "Ca 3d": 19, "the rest": 3}, "shares_of_the_lowest_empty_state_percent": {"Bi 6s": 14, "P 3p": 3, "Bi 6p": 1, "the rest": 82}}, "structure": {"cell": {"a": 5.204, "c": 8.209}, "sites": [["Rb", "1a", 0, 0, 0], ["Rb", "1b", 0.5, 0.5, 0.2599], ["Ca", "2c", 0.5, 0, 0.6556], ["Bi", "1a", 0, 0, 0.4344], ["P", "1b", 0.5, 0.5, 0.8164]], "relaxed_in": "r²SCAN+rVV10", "starting_structure": "a calculated one from the Open Quantum Materials Database"}, "ground_state": {"method": "r²SCAN+rVV10", "program": "our DFT code", "energy_above_hull_meV_per_atom": 32, "magnetic_order": "none"}, "notes_on_the_results": {"notes": ["The highest energy at which Rb 4p holds most of the states is −11.50 eV, and the next band begins 2.15 eV above that.", "The rest of the states lies in shells that aren't named, such as most elements' outer s, or in no orbital, as between the atoms. At the conduction-band bottom it is so large that the named shells are a poor description. Most metals' empty p shells aren't projected on, so their neighbours' counts and shares take in part of that weight."]}, "run_times": {"this_property": ["Our DFT code, r²SCAN+rVV10 single point with density of states, 2 runs (6 atoms, 75 k-points, 847-point k-mesh for the density of states): 17 to 20 s each on 16 vCPUs (Intel Xeon).", "Of these, the runs added for the analysis of the shells (methods run: r²SCAN+rVV10) used 4.5 vCPU-minutes.", "Of these, the runs added for the analysis of the band edges (methods run: r²SCAN+rVV10) used 5.3 vCPU-minutes.", "A calculation may also rest on runs that weren't added for it."]}}